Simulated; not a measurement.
{"formula": "RbCaScBr6", "space_group": "P-31c", "property": "Bader charges", "method": {"name": "r²SCAN+rVV10, with Bader's analysis of the density", "program": "our DFT code", "known_error": "In our tests on over 100 crystals, our DFT code's and VASP's mean charges of an element differed by 0.01 e in the median, and by about 0.3 e at most, in perchlorates, where our DFT code's match a calculation with all the electrons."}, "notes": ["A Bader charge is not an oxidation state: in a salt it's usually smaller, and in an alloy it also counts how the atoms share the space.", "Our own script averages the atoms' charges, and gives any maximum of the density on a bond between two like atoms of a non-metal or metalloid to those atoms.", "The remaining notes are on the crystal's structure and ground state.", "The gap of a halide in r²SCAN+rVV10 is typically 25 to 35% too narrow, by our tests."], "structure": {"cell": {"a": 7.219, "c": 14.288}, "sites": [["Rb", "2b", 0, 0, 0], ["Ca", "2c", "1/3", "2/3", 0.25], ["Sc", "2d", "2/3", "1/3", 0.25], ["Br", "12i", 0.0228, 0.3848, 0.6401]], "relaxed_in": "r²SCAN+rVV10", "starting_structure": "a calculated one from the Alexandria database"}, "values": {"mean_charges_e": {"Rb": 0.86, "Ca": 1.56, "Sc": 1.94, "Br": -0.73}, "mean_basin_volumes_Å3": {"Rb": 29.5, "Ca": 13.7, "Sc": 10.4, "Br": 42.7}}, "ground_state": {"method": "r²SCAN+rVV10", "program": "our DFT code", "energy_above_hull_meV_per_atom": 23, "magnetic_order": "none"}, "notes_on_the_results": {"notes": ["The basins leave out 4% of the cell, where the density is under 0.001 electrons per bohr³."]}, "run_times": {"this_property": ["Our DFT code, r²SCAN+rVV10 single point with Bader charges (18 atoms, 75 k-points): 16 s on 16 vCPUs (Intel Xeon)."]}}